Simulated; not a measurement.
{"formula": "YRuAl", "space_group": "Pnma", "property": "plasma frequency and Fermi velocity", "method": {"name": "r²SCAN", "program": "The DFT code and BoltzTraP2 26.3.1", "known_error": "In our tests on 28 metals, its plasma frequencies missed the measured ones by 13% in the median and were mostly too high, most of all in the magnets Fe and FeSn, at 1.7 and 2.6 times the measured."}, "notes": ["BoltzTraP2 interpolated the bands from 580 irreducible k-points. The sums over the Fermi surface are at 300 K, without spin–orbit coupling. The plasma frequency is Drude's, unscreened. All electrons are taken to have one mean free path λ, which isn't calculated. Correlations that make electrons heavier are left out."], "caution": "The crystal's structure or ground state is in some doubt; see the notes after the results.", "structure": {"cell": {"a": 6.948, "b": 4.086, "c": 15.929}, "sites": [["Y", "4c", 0.0329, 0.25, 0.2192], ["Y", "4c", 0.1572, 0.25, 0.4369], ["Ru", "4c", 0.2304, 0.25, 0.0634], ["Ru", "4c", 0.2588, 0.25, 0.8128], ["Al", "4c", -0.0003, 0.25, 0.9337], ["Al", "4c", 0.1402, 0.25, 0.6503]], "relaxed_in": "r²SCAN", "starting_structure": "a guess, made by putting other elements into another crystal's structure, and relaxing or resizing it with learned potentials"}, "values": {"plasma_frequency_eV": 2.83, "rms_fermi_velocity_1e5_m_per_s": 3.48, "resistivity_times_mean_free_path_1e-16_ohm_m2": 22.9, "lowest_plasma_frequency_eV": 2.32, "highest_plasma_frequency_eV": 3.44, "resistivity_times_mean_free_path_along_best_axis_1e-16_ohm_m2": 14.8, "resistivity_times_mean_free_path_along_worst_axis_1e-16_ohm_m2": 36.3}, "ground_state": {"method": "r²SCAN", "program": "dft", "energy_above_hull_meV_per_atom": 18, "magnetic_order": "none"}, "notes_on_the_results": {"notes": ["The plasma frequency is 3.44 eV along b, 2.62 along a and 2.32 along c, with a root mean square of 2.83. On their own k-mesh, these sums have 0.48 states per eV and atom at the Fermi level.", "The resistivity times λ is 14.8 × 10⁻¹⁶ Ω m² along b, 27.6 along a and 36.3 along c, with a harmonic mean of 22.9.", "The remaining notes are on the crystal's structure and ground state.", "Another structure of this formula, one from OQMD in space group Pnma too but with its atoms arranged differently, lies 9 meV per atom below the crystal."]}, "run_times": {"this_property": ["r²SCAN single point with band energies, 7 runs (24 atoms, 96 k-points): from 29 s (bands at 42 k-points) to 1.9 min (bands at 320 k-points) on 16 vCPUs (Intel Xeon), summing to 7.5 min.", "BoltzTraP2, band interpolation and Boltzmann transport, 4 runs (24 atoms): from 2 s (13 bands, 96 irreducible k-points) to 4 s (13 bands, 580 irreducible k-points) on 4 vCPUs (AMD EPYC), summing to 13 s.", "Together these used 2.0 vCPU-hours."]}}